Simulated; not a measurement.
{"formula": "La3Ag", "space_group": "Imm2", "property": "relaxed structure and formation energy", "method": {"name": "r²SCAN", "program": "dft", "known_error": "On alloys and other crystals with few anions or none in our tests, it missed measured formation enthalpies by 0.05 eV per atom and volumes by 1.5% on average. Its competing phases and elements may have used any of our builds. Put on one zero, their energies agreed within 0.13 meV per atom in nine of ten, but about one magnetic run in fifty ended in another state."}, "notes": ["The hull is built from a list of measured and predicted phases of these elements, in the same method. Most of those were relaxed by a learned potential and then loosely by DFT, which in a few left the potential's cell as it was.", "In our tests the cohesive energies of 22 transition metals missed by 0.4 eV per atom on average, and a compound carries its elements' errors in proportion.", "The states at the Fermi level are averaged over about 0.1 eV.", "A label such as La1 counts that element's sites, in the structure's order.", "The formation energy is relative to double hcp La and fcc Ag."], "values": {"formation_energy_eV_per_atom": -0.108, "energy_above_hull_meV_per_atom": 28, "cohesive_energy_eV_per_atom": 3.77, "band_gap_eV": 0.0, "states_at_fermi_level_per_eV_per_atom": 0.94, "unenhanced_sommerfeld_coefficient_mJ_per_K2_per_mol_of_atoms": 2.21, "density_g_per_cm3": 6.79, "volume_Å3_per_atom": 32.05, "magnetic_order": "none", "dimensions_of_bonding": 3, "is_polar": true, "nearest_neighbours_Å": {"La–Ag": 3.19}, "neighbours": {"La1": "4 Ag (2 at 3.22 and 2 at 3.81 Å) and 8 La (2 at 3.44, 2 at 3.74 and 4 at 3.86 Å)", "La2": "3 Ag (2 at 3.19 and 1 at 3.94 Å) and 9 La at 3.44 to 3.86 Å", "Ag": "10 La (6 at 3.19 to 3.22 and 4 at 3.81 to 3.94 Å) and 2 Ag at 3.74 Å [distorted anticuboctahedron]"}, "energy_above_that_mixture_meV_per_atom": 28}, "structure": {"cell": {"a": 3.744, "b": 11.526, "c": 5.941}, "sites": [["La", "2a", 0, 0, 0], ["La", "4d", 0, 0.2105, 0.4109], ["Ag", "2b", 0, 0.5, 0.0581]], "relaxed_in": "r²SCAN", "before_relaxation": {"source": "a calculated one from the Alexandria database", "space_group": "Imm2", "cell": {"a": 3.733, "b": 11.497, "c": 5.977}, "sites": [["La", "2a", 0, 0, 0], ["La", "4d", 0, 0.2141, 0.4166], ["Ag", "2b", 0, 0.5, 0.0577]]}}, "notes_on_the_results": {"notes": ["DFT reaches this structure both by itself and after a learned potential has taken the relaxation's first steps. No distortion of lower symmetry was looked for, except any that an order of spins or orbitals brings, so the crystal may be unstable against one.", "Another structure of this formula, one from Alexandria in space group P4/mmm, lies 7 meV per atom below the crystal. That structure has a formation energy of −0.115 eV per atom and 32.4 Å³ per atom, and is listed with 4 atoms in its primitive cell. On its own mesh of k-points, that structure's gap is zero in r²SCAN.", "No lower state came from starting with parallel or opposed spins."]}, "run_times": {"relaxation_and_ground_state": ["The learned potential PET-MAD, first guess at the structure, which DFT may not use (4 atoms): 12 s on 4 vCPUs (AMD EPYC).", "r²SCAN single point, 15 runs: from 9 s (4 atoms, 240 k-points, light settings) to 60 s (8 atoms, 120 k-points, spin-polarised, light settings) on 4 vCPUs (Intel Xeon), summing to 7.2 min.", "r²SCAN single point, 2 runs (8 atoms, 150 k-points, spin-polarised, light settings): 12 to 33 s each on 16 vCPUs.", "r²SCAN relaxation, 3 runs (4 atoms): from 27 s (320 k-points, 7 steps) to 55 s (128 k-points, spin-polarised, 4 steps) on 4 vCPUs (Intel Xeon), summing to 2.0 min.", "r²SCAN relaxation (4 atoms, 1,728 k-points, 5 steps): 48 s on 16 vCPUs (Intel Xeon).", "r²SCAN single point with band energies (4 atoms, 432 k-points, bands at 249 k-points): 31 s on 4 vCPUs (Intel Xeon).", "Together these used 65 vCPU-minutes."]}}